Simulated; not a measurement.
{"formula": "Sr4WN4Cl2", "space_group": "P2_1/m", "property": "spin–orbit splittings at the band edges", "method": {"name": "r²SCAN with spin–orbit coupling", "program": "dft", "known_error": "In our tests on 11 semiconductors with no atom heavier than tellurium, r²SCAN's split-off energies were typically 5% under the measured ones (in Carrier and Wei, arXiv:cond-mat/0403409), while its gaps are usually too narrow, and its spin splittings have had only one test against measurement (Sakano et al., arXiv:1205.3005)."}, "notes": ["The bands, and so the gap, were made self-consistent with spin–orbit coupling, with no atom moved.", "The crystal has an inversion, which with time reversal keeps every level twofold, so no band's spins are split.", "Coordinates of k are in the reciprocal axes of the conventional cell.", "The remaining notes are on the crystal's structure and ground state.", "The gap in r²SCAN is typically 20 to 30% too narrow, by our tests."], "values": {"r²SCAN_gap_without_the_coupling_eV": 2.69, "r²SCAN_gap_with_the_coupling_eV": 2.69, "valence_top_at": "zone-boundary point k = (0, 0, 0.5)", "conduction_bottom_at": "Γ", "valence_spin_splitting_meV": 0, "valence_spin_splitting_coefficient_α_eV_Å": 0, "conduction_spin_splitting_meV": 0, "conduction_spin_splitting_coefficient_α_eV_Å": 0}, "structure": {"cell": {"a": 7.997, "b": 5.956, "c": 10.282, "beta": 98.41}, "sites": [["Sr", "2e", 0.0026, 0.25, 0.3762], ["Sr", "2e", 0.2862, 0.25, 0.7016], ["Sr", "2e", 0.4497, 0.25, 0.3775], ["Sr", "2e", 0.8205, 0.25, 0.9188], ["W", "2e", 0.7709, 0.25, 0.6103], ["N", "2e", 0.6041, 0.25, 0.7189], ["N", "2e", 0.9759, 0.25, 0.7213], ["N", "4f", 0.2488, 0.0015, 0.4995], ["Cl", "2e", 0.1594, 0.25, 0.1007], ["Cl", "2e", 0.6835, 0.25, 0.1713]], "relaxed_in": "r²SCAN", "starting_structure": "a guess, made by putting other elements into another crystal's structure, and relaxing or resizing it with learned potentials"}, "ground_state": {"method": "r²SCAN", "program": "dft", "energy_above_hull_meV_per_atom": 0, "magnetic_order": "none"}, "notes_on_the_results": {"notes": ["Without the coupling, neither edge is a threefold level that lies clear of the other bands, so no split-off energy is given."]}, "run_times": {"this_property": ["r²SCAN+SOC single point with band energies (22 atoms, 24 k-points, with a search for the band edges over many further k-points): 15 s on 16 vCPUs (AMD EPYC)."]}}